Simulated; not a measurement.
{"formula": "Ca3MgRh", "space_group": "C2/m", "property": "plasma frequency and Fermi velocity", "method": {"name": "r²SCAN", "program": "The DFT code and BoltzTraP2 26.3.1", "known_error": "In our tests on 28 metals, its plasma frequencies missed the measured ones by 13% in the median and were mostly too high, most of all in the magnets Fe and FeSn, at 1.7 and 2.6 times the measured."}, "notes": ["BoltzTraP2 interpolated the bands from 4450 irreducible k-points. The sums over the Fermi surface are at 300 K, without spin–orbit coupling. The plasma frequency is Drude's, unscreened. All electrons are taken to have one mean free path λ, which isn't calculated. Correlations that make electrons heavier are left out."], "structure": {"cell": {"a": 12.653, "b": 5.188, "c": 8.836, "beta": 95.22}, "sites": [["Ca", "4i", 0.1121, 0, 0.3627], ["Ca", "4i", 0.1517, 0, 0.9132], ["Ca", "4i", 0.366, 0, 0.3664], ["Mg", "4i", 0.4211, 0, 0.8624], ["Rh", "4i", 0.2635, 0, 0.6452]], "relaxed_in": "r²SCAN", "starting_structure": "a calculated one from the Alexandria database"}, "values": {"plasma_frequency_eV": 3.35, "rms_fermi_velocity_1e5_m_per_s": 4.75, "resistivity_times_mean_free_path_1e-16_ohm_m2": 22.3, "lowest_plasma_frequency_eV": 2.85, "highest_plasma_frequency_eV": 3.67, "resistivity_times_mean_free_path_along_best_axis_1e-16_ohm_m2": 19.1, "resistivity_times_mean_free_path_along_worst_axis_1e-16_ohm_m2": 28.7}, "ground_state": {"method": "r²SCAN", "program": "dft", "energy_above_hull_meV_per_atom": 77, "magnetic_order": "none"}, "notes_on_the_results": {"notes": ["The plasma frequency is 3.67 eV at 7° from [101], 3.47 along b and 2.85 at 13° from [10−1], with a root mean square of 3.35. On their own k-mesh, these sums have 0.55 states per eV and atom at the Fermi level.", "The resistivity times λ is 19.1 × 10⁻¹⁶ Ω m² at 7° from [101], 21.2 along b and 28.7 at 13° from [10−1], with a harmonic mean of 22.3."]}, "run_times": {"this_property": ["r²SCAN single point with band energies, 11 runs (10 atoms, 192 k-points): from 10 s (bands at 85 k-points) to 44 s (bands at 1,484 k-points) on 16 vCPUs (AMD EPYC), summing to 5.5 min.", "BoltzTraP2, band interpolation and Boltzmann transport, 4 runs (10 atoms, 6 bands): from 3 s (85 irreducible k-points) to 10 s (1,573 irreducible k-points) on 4 vCPUs (AMD EPYC), summing to 20 s.", "BoltzTraP2, band interpolation and Boltzmann transport (10 atoms, 6 bands, 4,450 irreducible k-points): 76 s on 32 vCPUs (AMD EPYC).", "Together these used 2.2 vCPU-hours."]}}